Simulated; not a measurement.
{"formula": "Ni3PtSi4", "space_group": "P2_1/m", "property": "dilute substitutional solute", "of": {"solute": "B", "on_the_site_of": "Si"}, "method": {"name": "r²SCAN supercell, relaxed in a fixed cell and corrected for its strain", "program": "dft", "known_error": "In pure non-magnetic metals, plain r²SCAN missed 22 measured heats of solution by 0.13 eV on average and up to 0.5, 32 changes of volume by 0.6 Å³ and up to 3.8, with transition metals' the worst, and 18 bindings with a vacancy by 0.07 eV and up to 0.2, and all three heats at saturation were 0.3 to 0.7 eV too high; no compound was checked."}, "notes": ["No site between the atoms was calculated, and B usually prefers one in a metal. Each relaxation kept its starting symmetry, so a lower form with less would have been missed. Zero-point motion and the entropy of vibrations are left out.", "An element's sites are numbered in the order in which the structure lists them.", "The values leave out spin–orbit coupling."], "structure": {"cell": {"a": 5.217, "b": 3.423, "c": 11.401, "beta": 90.28}, "sites": [["Ni", "2e", 0.0028, 0.25, 0.3506], ["Ni", "2e", 0.5063, 0.25, 0.9011], ["Ni", "2e", 0.5065, 0.25, 0.4096], ["Pt", "2e", 0.0048, 0.25, 0.8423], ["Si", "2e", 0.1781, 0.25, 0.5401], ["Si", "2e", 0.2009, 0.25, 0.0415], ["Si", "2e", 0.6632, 0.25, 0.219], ["Si", "2e", 0.676, 0.25, 0.6957]], "relaxed_in": "r²SCAN", "starting_structure": "an ordered model of a disordered alloy, made by putting other elements into a structure from the Materials Project or the Crystallography Open Database and relaxing it with the learned potential PET-OMat"}, "values": {"replaces": "Si", "site": ["Si", "2e", 0.2009, 0.25, 0.0415], "heat_of_solution_from_its_element_eV": 0.95, "chemical_potential_of_the_replaced_atom_for_that_heat_from_its_element_eV": -0.31, "heat_of_solution_at_saturation_eV": 0.95, "change_of_volume_Å3_per_solute_atom": -6.8}, "ground_state": {"method": "r²SCAN", "program": "dft", "energy_above_hull_meV_per_atom": 6, "magnetic_order": "none"}, "notes_on_the_results": {"notes": ["One atom of B took the place of one of Si in a supercell of 96 atoms that repeats every 10.4 Å, and the atoms were relaxed in the fixed cell. Each of four unlike sites was calculated.", "Its heat of solution on Si2 is 0.95 eV, counted from α-rhombohedral B (space group R-3m). That is for the growth of the host that favours the solute most, with a chemical potential, counted from the element at 0 K, of −0.31 eV for Si, in equilibrium with solid NiPtSi₂ (structure by analogy) and solid Ni₂Si from the Materials Project. It would be 1.07 eV on Si4, 1.11 eV on Si3 and 1.22 eV on Si1. None of the compounds of B that were calculated would form first in that growth, so the heat at saturation is the same. The higher that is, the less dissolves there. The other elements' sites weren't calculated, and may be cheaper.", "Relaxing moves the nearest atoms: 3 Ni by 0.11 Å inwards on average; 3 Pt by 0.02 to 0.18 Å inwards. By the cell's stress and the host's bulk modulus, each atom of B would shrink the crystal by 6.8 Å³, or 53% of a mean atom's volume. For the fixed cell's strain, 0.01 eV has been taken off its energy there. No moment was put on the solute."]}, "run_times": {"this_property": ["Choice of a supercell: 2 s on 16 vCPUs (Intel Xeon).", "r²SCAN single point, 11 runs: from 23 s (16 atoms, 720 k-points) to 6.5 min (96 atoms, 120 k-points) on 16 vCPUs (AMD EPYC), summing to 42 min.", "r²SCAN relaxation in a fixed cell, 8 runs (96 atoms, 3×3×3 k-mesh): from 2.0 min (5 steps) to 4.6 min (9 steps) on 16 vCPUs (AMD EPYC), summing to 22 min.", "Together these used 17 vCPU-hours.", "Its runs, timed or not, include those on the perfect crystal, but not any shared ones behind its elements' energies and its competing phases."]}}